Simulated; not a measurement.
{"formula": "Mg7Al3", "space_group": "C2/m", "property": "optical response and colour of a metal", "method": {"name": "r²SCAN", "program": "dft", "known_error": "In our tests on 21 metals, its reflectance near 633 nm missed the measured one by 4 percentage points in the median, but by 19 to 28 in copper, TiN and AuAl₂, and in an earlier test by 38 in VN."}, "notes": ["The spectrum is that of independent particles, without local fields or spin–orbit coupling. The free electrons' damping isn't calculated, but taken as 0.1 eV. The transitions between bands are smeared by 0.1 eV, and their lifetimes, which would smooth peaks and dips, are left out.", "A reflectance is a flat surface's at normal incidence, and the colour is that of its mirror reflection in daylight. They and ε are means over polarisations. The film is free-standing and has that mean ε, and the sunlight is AM1.5G. The sphere is far smaller than the wavelength, and a value for a range is a mean over photon energy.", "The lowest plasmon is taken as the first energy at which ε₁ rises through zero with an ε₂ under 2, or under 5 if that zero is sharp. The strongest peak of energy loss can lie far higher. Over 8 eV ε₁ often grazes zero, so the plasmon can be many eV wide, and another zero could have counted. Its energy hasn't been tested against measurement."], "values": {"unscreened_plasma_energy_of_free_electrons_eV": 7.03, "least_unscreened_plasma_energy_over_polarisations_eV": 6.51, "polarisation_of_plasmon_and_onset": "in the direction in which the crystal conducts best", "lowest_plasmon_eV": 12.38, "interband_onset_eV": null, "reflectance_percent": {"450 nm": 87, "550 nm": 86, "633 nm": 85, "650 nm": 85}, "permittivity_at_633_nm": {"ε1": -35, "ε2": 20}, "interband_ε2": {"0.5 eV": 124, "0.75 eV": 83, "1 eV": 65, "1.25 eV": 52, "1.5 eV": 41, "2 eV": 19, "3 eV": 4.9, "5 eV": 0.9}, "plasmonic_quality_−ε1/ε2_at_633_nm": 1.7, "colour_CIELAB": {"L*": 94, "a*": 0, "b*": -1, "C*": 1}, "sunlight_absorbed_by_an_opaque_piece_percent": 14, "daylight_through_a_10_nm_film_percent": 15, "width_of_hyperbolic_range_eV": 0.0, "absorption_of_a_small_sphere_in_water_um2_per_um3": {"400 to 700 nm": 5.1, "700 to 1350 nm": 1.5}, "mean_interband_ε2_from_800_to_2500_nm": 69}, "structure": {"cell": {"a": 15.606, "b": 4.308, "c": 6.16, "beta": 101.63}, "sites": [["Mg", "2a", 0, 0, 0], ["Mg", "4i", 0.2003, 0, 0.6039], ["Mg", "4i", 0.3977, 0, 0.1968], ["Mg", "4i", 0.4018, 0, 0.6996], ["Al", "2c", 0, 0, 0.5], ["Al", "4i", 0.2046, 0, 0.0967]], "relaxed_in": "r²SCAN", "starting_structure": "a calculated one from the Alexandria database"}, "ground_state": {"method": "r²SCAN", "program": "dft", "energy_above_hull_meV_per_atom": 30, "magnetic_order": "none"}, "notes_on_the_results": {"notes": ["The free electrons' plasma energy is 7.03 eV (7.5 along b, 7.0 at 12° from c and 6.5 at 23° from a). The plasmon is given for light polarised in the direction in which the crystal conducts best. With the transitions between bands, the lowest plasmon lies at 12.38 eV, where that polarisation's ε₁ rises through zero and ε₂, with the free electrons' part, is 0.06.", "For light polarised in the direction in which the crystal conducts best, the ε₂ of the transitions between bands is already over 1 at 0.3 eV, the lowest energy that is looked at, so no onset is given. But it falls under 1 higher up. Counting only energies below 5 eV, it stays there longest from 4.76 eV, and that stretch lasts up to 19 eV, as far as is looked. A clear window, in which it stays under 1 just above the plasmon, is looked for only where the plasmon lies under 5 eV.", "The absorption of a small sphere of it in water has no strong, clear peak between 0.5 and 5 eV, but rises to 114 μm² per μm³ by 5 eV. The sphere's plasmon needs ε₁ near −3.5 and a small ε₂."]}, "run_times": {"this_property": ["r²SCAN single point with independent-particle optics (10 atoms, 336 k-points, 102 bands, k·p interpolation between the k-points): 40 s on 16 vCPUs (AMD EPYC)."]}}